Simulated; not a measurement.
{"formula": "Co2Sb3", "space_group": "R-3c", "property": "electric field gradients and quadrupole couplings", "method": {"name": "r²SCAN", "program": "dft", "known_error": "In our tests on 74 crystals, none a known magnet or with a U, 83 quadrupole couplings lay typically 10% from the measured ones, but small ones can be far off, and in four salts with nearly degenerate d orbitals Fe's Mössbauer splittings were mostly 1.6 to 3 times too large."}, "notes": ["The gradients are for atoms at rest. Vzz is the tensor's principal value of largest size. A coupling is the size of eQVzz/h, for the isotope's tabulated quadrupole moment Q (Stone, IAEA, INDC(NDS)-0833, 2021).", "Spin–orbit coupling is left out, which can move the gradients at and beside Sb. In our tests it moved some heavy elements' by next to nothing, and Bi's in Bi₂Se₃ by over half.", "The gradients are those of the magnetic state, whose order, uneven filling of the orbitals or slight distortion can give a site a gradient or an asymmetry that the structure's symmetry forbids. Where it makes a site's atoms differ, the largest is given. An NQR line leaves out the hyperfine field of that order, which would split it.", "The remaining notes are on the crystal's structure and ground state.", "r²SCAN puts the magnetic metals Cr, Fe and Co too low in energy beside many of their compounds, so one that has been made can seem unstable, most of all where that element is among its competing phases."], "caution": "Some of these results are doubtful; see the notes after them.", "values": {"sites": {"Co": {"Vzz_1e21_V_per_m2": 0.43, "asymmetry": 0.0, "isotope": "59Co", "quadrupole_coupling_size_MHz": 4.32, "highest_NQR_line_MHz": 0.926}, "Sb": {"Vzz_1e21_V_per_m2": 25.8, "asymmetry": 0.16, "Vzz_axis": "at 87° to its shortest bond (to Co)", "isotope": "121Sb", "quadrupole_coupling_size_MHz": 339, "highest_NQR_line_MHz": 101}}}, "structure": {"cell": {"a": 6.489, "c": 15.726}, "sites": [["Co", "12c", 0, 0, 0.1662], ["Sb", "18e", 0.3395, 0, 0.25]], "relaxed_in": "r²SCAN", "starting_structure": "a calculated one from the Open Quantum Materials Database"}, "ground_state": {"method": "r²SCAN", "program": "dft", "energy_above_hull_meV_per_atom": 97, "magnetic_order": "ferromagnetic"}, "notes_on_the_results": {"notes": ["By Löwdin's projections, Sb's p orbital along the axis of Vzz holds 1.00 electrons, and the two across it 1.18 each on average. These counts move charge from anions to cations, so they compare only between sites with like neighbours, and to about 0.03 electron. In our tests an imbalance of under 0.2 electron followed the gradient poorly.", "At Co, a coarser mesh of k-points may change the gradient by up to a quarter, or by 0.04 × 10²¹ V/m² where it is small.", "The remaining notes are on the crystal's structure and ground state.", "DFT often gives a metal weak moments that the real one lacks, so this one's may not be real."]}, "run_times": {"this_property": ["r²SCAN single point with electric field gradients, 2 runs (10 atoms, spin-polarised): 40 s (1,024 k-points) and 81 s (13×13×13 k-mesh) on 16 vCPUs (AMD EPYC).", "r²SCAN single point (10 atoms, 8×8×8 k-mesh, spin-polarised): 38 s on 16 vCPUs (AMD EPYC).", "Together these used 42 vCPU-minutes."]}}